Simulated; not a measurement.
{"property": "core-level binding energies and their shifts (XPS)", "surface": "bare Mo(110)", "species": "TiCl4 (titanium tetrachloride), adsorbed whole. Its Ti is bonded to 2 Mo of the surface; 2 of its Cl are each bonded to 3 Mo of the surface; 2 of its Cl are each bonded to 1 Mo of the surface.", "structure_from": "r²SCAN+rVV10 in our DFT code relaxed it, after a search with a learned potential. It's the lowest structure found in which the adsorbate stays whole, but the search also met a lower product of a reaction. In that functional it lies at -3.96 eV from the clean slab and the free adsorbate.", "series": ["Core levels after adsorption of compounds of Ti on bare Mo(110), changing the ligands", "Core levels after adsorption of the compounds MCl4 on bare Mo(110), changing the central atom M", "Core levels after adsorption of TiCl4 on the close-packed faces of bare metals, changing the metal", "Core levels after adsorption of TiCl4 on the metals, nitrides and oxides that meet in selective deposition, changing the surface"], "slab": "The slab was cut from the bulk crystal, with 4 atomic layers. The lowest 2 are held at the bulk's places. Here its cell has 64 Mo, Ti and 4 Cl in all, on 1.12 nm², which makes 0.89 of the added species per nm².", "definition": "A binding energy is the energy that takes one electron out of that atom's core shell, with the other electrons relaxed and the nuclei held, as in the main line of an X-ray photoelectron spectrum (XPS). It counts from the Fermi level. For a shift from a gas, the clean face's work function is added. A shift is this line less the other, so that a positive one is a higher binding energy. Its initial-state part is the change in the depth of the shell's Kohn–Sham level without a hole, and its final-state part is the rest, which is negative where the hole is better screened. Satellites, multiplets and vibrations are left out.", "method": "Plane-wave PAW DFT in VASP 6.6.1, in r²SCAN, RPBE and PBEsol, all on that one structure, with a cutoff of 450 eV, real-space projectors, Gaussian smearing of 0.15 eV, a Γ-centred 3×3 mesh, and the Coulomb kernel cut off across the vacuum. The PAW files are Mo_sv, Ti_sv and Cl_GW. Each energy is the difference of two self-consistent total energies, with and without the hole (ΔSCF). The hole is spherical and has no spin, and the rest of the core is frozen. The runs have no spin. The electron goes to the Fermi level. Our own classical correction, for a charge and its mirror image with the calculated dipole, takes out the repulsion of the hole's periodic images. Charges are Bader's, from critic2, and count the hole's own. They're only a rough guide to a shift, since a hole makes its atom's basin swell, and the border between two atoms of one element moves easily. So a species' gain of Bader electrons overstates what the hole draws from the slab, most of all where its atom is bonded to the surface. A bond here is a distance within about 0.4 Å of the sum of two covalent radii.", "scale": "The calculation gives only differences, so each functional is made to match one measured line of each element, which no shift depends on: Ti 2p3/2 at 453.8 eV from the Fermi level in titanium (as given by the X-Ray Data Booklet); Cl 2p3/2 at 207.39 eV in HCl gas (as given by Beach, 1985); Mo 3d5/2 at 227.9 eV from the Fermi level in molybdenum (as given by the X-Ray Data Booklet).", "known_errors": "Our lab check was on faces of metals, clean and with atoms or small molecules. r²SCAN missed 19 measured shifts of the substrate's own top atoms by 0.07 eV on average, or 20% of their mean size (RPBE by 0.06 eV and PBEsol by 0.06 eV), and by 0.1 at most, and had the right sign in 15 of the 15 of 0.2 eV or more. It missed 34 binding energies by 0.20 eV on average, or 0.05% (RPBE by 0.26 eV and PBEsol by 0.27 eV), and by 0.7 at most. In a change of those from one species or surface to another it missed by 0.29 eV, or 23% of the changes' mean size. That met our own marks. It had no case like this one, with such a species on this sort of substrate, so these values' errors may be larger. A transition metal's own line in a compound is less sure: r²SCAN missed 6 measured shifts of Ti, Cr, Fe and Co between gases by 0.45 eV on average, or 18% (HSE06 by 0.30 eV). The scale of Ti is set in a metallic crystal, and carries over to other materials less well. On such scales r²SCAN's binding energies of gases were off from measurements by -0.1 to +0.1 eV for Sn, -1.2 to -0.3 eV for Ti, -1.1 to -0.3 eV for Cr, +0.3 to +0.4 eV for Fe and +0.2 to +0.9 eV for Co (at most 0.3%), and no other element was tested. A distance between such a line and another element's has that error too, and shifts between like compounds should be surer. On the molecules by which we chose the PAW files, r²SCAN's shifts differed on average from those of all-electron PySCF, whose whole core relaxes, by 0.09 eV for Ti (3%; 3 molecules; 0.10 eV in the final-state part alone), 0.09 eV for Cl (3%; 7 molecules; 0.03 eV in the final-state part alone) and 0.17 eV for Mo (3%; 4 molecules; 0.04 eV in the final-state part alone). In tests on Al, Cu or Ru, a line moved by 0.02 eV on average and 0.07 at most with the holes twice as far apart, at the same coverage (6 holes, in PBEsol); by 0.01 eV on average and 0.02 at most with a finer k-mesh (6 holes, in PBEsol); by 0.04 eV on average and 0.14 at most with a cutoff of 600 eV and exact projectors (6 holes, in r²SCAN). At the top of a tall species the holes' distance moved one by 0.11 eV. No thicker slab of a metal was tested. No shift of a surface species from a free molecule was checked against measurements, and such a one also has the error of the face's vacuum level. The lines are for this coverage, and include the field of the species in the other cells. In three PBEsol tests outside metals, a quarter of the coverage moved a line by 0.14 to 0.37 eV, or 14 to 27% of the species' change to the vacuum level. A line also depends on its structure: bonds 0.02 Å shorter moved one molecule's Hf 4f by 0.22 eV.", "doubts_on_the_structure": ["It counts as whole, but has 2 Ti–Cl bonds stretched by over 18%, and so has gone part of the way to a reaction."], "substrate": {"about": "Its own lines are of a hole in a supercell of 64 atoms of the bulk crystal, at the slab's calculated lattice. The scales' crystals have lattices of their own, so even a pure metal's line can differ a little from the one that sets its scale.", "binding_energy_eV": {"Mo 3d5/2": {"r²SCAN": 227.9, "RPBE": 227.9, "PBEsol": 227.9}}, "clean_face's_work_function_eV": {"r²SCAN": 4.63, "RPBE": 4.45, "PBEsol": 4.74}, "work_function_with_the_species_in_r²SCAN_eV": 4.37}, "lines": [{"line": "Ti 2p3/2", "atom": "Ti1", "which_is": "Ti in TiCl4, bonded to 4 Cl, and to 2 Mo of the surface", "atoms_like_it_with_itself": 1, "bond_lengths_ang": {"Cl": [2.38, 2.38, 2.6, 2.6], "surface Mo": [2.56, 2.56]}, "height_over_the_clean_face's_outermost_heavy_atom_ang": 2.1, "doubt": "So cases with and without spin compare poorly.", "binding_energy_eV": {"RPBE": 454.16, "PBEsol": 454.17}, "shifts": [{"from": "free TiCl4's Ti bonded to 4 Cl", "eV": {"RPBE": -5.99, "PBEsol": -5.65}, "initial-state_part_in_r²SCAN_eV": -2.37, "final-state_part_in_r²SCAN_eV": -3.81}], "in_r²SCAN": {"bader_charge_without_and_with_the_hole_e": [1.39, 1.03], "species'_gain_of_bader_electrons_with_the_hole": 1.27, "correction_for_the_hole's_images_already_included_eV": 0.0}}, {"line": "Cl 2p3/2", "atom": "Cl2", "which_is": "Cl in TiCl4, bonded to Ti, and to 3 Mo of the surface", "atoms_like_it_with_itself": 2, "bond_lengths_ang": {"Ti": [2.6], "surface Mo": [2.53, 2.73, 2.75]}, "height_over_the_clean_face's_outermost_heavy_atom_ang": 2.1, "binding_energy_eV": {"r²SCAN": 199.58, "RPBE": 199.57, "PBEsol": 199.62}, "shifts": [{"from": "free TiCl4's Cl bonded to Ti", "eV": {"r²SCAN": -1.82, "RPBE": -1.89, "PBEsol": -1.67}, "initial-state_part_in_r²SCAN_eV": 0.81, "final-state_part_in_r²SCAN_eV": -2.63}], "in_r²SCAN": {"bader_charge_without_and_with_the_hole_e": [-0.69, -0.13], "species'_gain_of_bader_electrons_with_the_hole": 0.57, "correction_for_the_hole's_images_already_included_eV": 0.0}}, {"line": "Cl 2p3/2", "atom": "Cl3", "which_is": "Cl in TiCl4, bonded to Ti, and to Mo of the surface", "atoms_like_it_with_itself": 2, "bond_lengths_ang": {"Ti": [2.38], "surface Mo": [2.55]}, "height_over_the_clean_face's_outermost_heavy_atom_ang": 2.7, "binding_energy_eV": {"r²SCAN": 198.92, "RPBE": 198.93, "PBEsol": 198.94}, "shifts": [{"from": "free TiCl4's Cl bonded to Ti", "eV": {"r²SCAN": -2.48, "RPBE": -2.54, "PBEsol": -2.35}, "initial-state_part_in_r²SCAN_eV": -0.09, "final-state_part_in_r²SCAN_eV": -2.39}], "in_r²SCAN": {"bader_charge_without_and_with_the_hole_e": [-0.67, -0.07], "species'_gain_of_bader_electrons_with_the_hole": 0.61, "correction_for_the_hole's_images_already_included_eV": -0.02}}, {"line": "Mo 3d5/2", "atom": "Mo4", "which_is": "surface Mo bonded to 10 Mo, and to Cl and Ti of the species", "atoms_like_it_with_itself": 2, "bond_lengths_ang": {"Mo": "2.61 to 3.19", "species Cl": [2.53], "species Ti": [2.56]}, "height_over_the_clean_face's_outermost_heavy_atom_ang": -0.1, "binding_energy_eV": {"r²SCAN": 227.53, "RPBE": 227.54, "PBEsol": 227.55}, "shifts": [{"from": "the substrate's own line", "eV": {"r²SCAN": -0.37, "RPBE": -0.35, "PBEsol": -0.35}, "initial-state_part_in_r²SCAN_eV": -0.33, "final-state_part_in_r²SCAN_eV": -0.04}], "in_r²SCAN": {"bader_charge_without_and_with_the_hole_e": [0.02, -0.42], "correction_for_the_hole's_images_already_included_eV": 0.0}}, {"line": "Mo 3d5/2", "atom": "Mo5", "which_is": "surface Mo bonded to 10 Mo, and to Cl of the species", "atoms_like_it_with_itself": 6, "bond_lengths_ang": {"Mo": "2.66 to 3.18", "species Cl": [2.75]}, "height_over_the_clean_face's_outermost_heavy_atom_ang": 0.0, "binding_energy_eV": {"r²SCAN": 227.73, "RPBE": 227.71, "PBEsol": 227.73}, "shifts": [{"from": "the substrate's own line", "eV": {"r²SCAN": -0.17, "RPBE": -0.18, "PBEsol": -0.17}, "initial-state_part_in_r²SCAN_eV": 0.0, "final-state_part_in_r²SCAN_eV": -0.17}], "in_r²SCAN": {"bader_charge_without_and_with_the_hole_e": [0.08, -0.34], "range_of_the_like_atoms'_initial-state_shifts_from_this_one_eV": [-0.02, 0.16], "correction_for_the_hole's_images_already_included_eV": 0.0}}], "agreement_of_the_functionals": {"shifts_whose_sign_they_agree_on": 5, "shifts_whose_sign_they_disagree_on": 0, "their_mean_span": "0.20 eV, or 9% of the shifts' mean size"}, "clean_face's_top_atoms'_binding_energies_in_r²SCAN_eV": ["Mo bonded to 10 Mo, 0.0 Å deep: 227.71", "Mo bonded to 14 Mo, 2.1 Å deep: 228.03"], "structure": {"about": "In Å, with z along the outward normal. The atoms with lines are numbered, and the rest of the species and the slab's nearest atoms follow.", "cell_ang": [[10.891, 0.0, 0.0], [-3.63, 10.268, 0.0], [0.0, 0.0, 20.0]], "atoms": ["Ti1 0.00 0.00 0.00", "Cl2 -1.54 2.09 -0.03", "Cl3 -1.94 -1.26 0.56", "Mo4 -0.42 1.31 -2.16", "Mo5 -3.21 1.33 -2.07", "Cl 1.94 1.27 0.56", "Cl 1.54 -2.09 -0.02", "Mo 0.42 -1.31 -2.16", "Mo 2.25 1.30 -1.97", "Mo -2.25 -1.30 -1.97", "Mo 0.47 2.58 -4.26", "Mo -1.37 -0.01 -4.24", "Mo -2.28 2.57 -4.24", "Mo -4.08 -0.01 -4.22", "Mo -5.90 1.29 -2.10", "Mo -4.12 3.88 -2.11", "Mo 1.40 -3.90 -2.07", "Mo -1.40 3.90 -2.07", "Mo 3.21 -1.33 -2.07", "Mo 1.37 0.02 -4.24", "Mo -4.99 2.56 -4.24", "Mo 1.38 3.86 -2.14", "Mo -4.99 -1.29 -2.10"]}, "run_times": ["the ground state of a slab in VASP, in PBEsol and then RPBE and then r²SCAN (69 atoms): 2,324 s on 16 vCPUs (Intel Xeon).", "a core hole of a slab in VASP, in PBEsol and then RPBE and then r²SCAN, 5 runs (69 atoms): 1,903 to 3,416 s each on 16 vCPUs (AMD EPYC, Intel Xeon)."]}